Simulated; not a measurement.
{"formula": "ZrCoSb", "space_group": "F-43m", "property": "the elastic constants, and the bulk, shear and Young's moduli", "method": {"name": "small strains, starting from the crystal as relaxed in vdW-DF2", "program": "VASP 6.6.1", "run_in": "vdW-DF2", "as_run": ["VASP strained the relaxed crystal, in vdW-DF2."], "in_general": "The cell is strained slightly along each independent direction, its atoms are relaxed, and the elastic constants are read from the stresses, in the ground state's own method and magnetic order. The moduli are Hill's means for a dense polycrystal at 0 K. They say how a perfect crystal gives at first, and nothing of when it yields or breaks. Our DFT code, VASP or ABINIT gives the forces and stresses, and our own scripts fit the constants to them. Outside our DFT code they also relax the atoms, and they correct VASP's stress for its cutoff."}, "notes": ["VASP strained the relaxed crystal, in vdW-DF2."], "values": {"bulk_modulus_in_GPa": 110, "shear_modulus_in_GPa": 62, "Young's_modulus_in_GPa": 157}, "structure": {"cell": {"a": 6.253}, "sites": [["Zr", "4a", 0, 0, 0], ["Co", "4c", 0.25, 0.25, 0.25], ["Sb", "4b", 0.5, 0.5, 0.5]], "relaxed_in": "vdW-DF2", "starting_structure": "a calculated one from the Open Quantum Materials Database"}, "notes_on_the_results": {"notes": ["Elastic constants in GPa (atoms relaxed under strains of about 1%): C₁₁ = 211, C₁₂ = 60.0, C₄₄ = 54.5.", "A polycrystal, by Hill's mean: bulk modulus 110 GPa, shear modulus 62.1 GPa, Young's modulus 157 GPa, Poisson's ratio 0.26."]}, "run_times": {"this_calculation": ["The learned potential PET-OMat, finite-difference Hessian to precondition DFT's relaxation, 2 runs (3 atoms): 8 s each on 4 vCPUs (Intel Xeon).", "VASP, vdW-DF2 relaxation in a fixed cell for the elastic constants, 2 runs (3 atoms, 7×7×7 k-mesh, 3 steps): 64 s to 3.1 min each on 16 vCPUs (AMD EPYC).", "Together these used 68 vCPU-minutes."]}}